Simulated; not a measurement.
{"film": "amorphous In–Ga–Zn oxide (In:Ga:Zn = 1:2:1)", "defect": "an oxygen vacancy", "method": "Plane-wave PAW DFT in VASP 6.6.1, with the potentials In_d, Ga_d_GW, Zn, O and H, at 450 eV, in a periodic amorphous cell of about 72 metal atoms, made self-consistent at the one k-point (¼, ¼, ¼). Each run begins with a rough one in PBEsol, which in a charged cell gives a BRMIX warning, as it starts from neutral atoms. Every run is a single point at a structure that r²SCAN relaxed in our DFT code, in a cell that a learned potential had quenched. A defect's structure is a minimum from a search about one site. It needn't be the lowest there, nor its charge the stable one. The cell has one defect for about 100 O, and a uniform background cancels any charge. Its O are matched to the perfect film's by the least movement, which also names any vacant site, and a distance from the defect is from the nearest of that site and its H. r²SCAN and LAK are meta-GGAs, and HSE06 is a screened hybrid. A shift is a core electron's binding energy, as XPS sees it, less its element's mean in the perfect cell. An initial-state shift has no hole, and is that of the depth of r²SCAN's 1s level, for the metals too. A shift with the hole comes from the cost in total energy of taking an electron from one atom's O 1s, In 3d, Ga 2p or Zn 2p shell and out of the cell, while the valence electrons relax, without spin, and the atoms and the other core electrons are held. That cost less the 1s level's depth is set against its mean over eight O, or two atoms of that metal, drawn at random from the perfect cell, and the difference is added to the initial-state shift. A defect's cell is aligned with the perfect one on the levels of the half of the atoms that lie furthest from the defect. The atoms described are any hydroxyl's O, the nearest metal to any H on metal and, where electrons are trapped, the nearby metal or pair of metals whose spheres gain most s electrons in r²SCAN. Beside an H, those must also match the metals that hold the electrons in our DFT code. If that leaves no O or no metal, the most changed one is added, which is that within 4 Å whose 1s level the defect moves most, up or down. In, Ga and Zn count as bonded to O within 2.65, 2.35 and 2.5 Å, and to H within 2.45, 2.2 and 2.25, and H to O within 1.3.", "film's_making": "The film is modelled by 8 cubic, periodic and stoichiometric cells of 171 atoms, with no surface and no hydrogen of their own. A learned potential cooled each from a melt, at 10 K/ps from 1,900 to 700 K, at no pressure. r²SCAN relaxed the cells to zero pressure, though a cube keeps a shear stress of about 1 GPa, and aged them: it put a vacancy (neutral, and +2) or a proton at each O, or a hydride beside each metal atom, relaxed, undid that and relaxed again, and kept any form that was over 0.04 eV lower with no O–O or metal–metal bond. A wider search can still find lower ones. A sputtered or ALD film isn't made so, and its structure may differ.", "known_errors": "An initial-state shift can have the wrong sign beside a defect: in our first 450 or so defects, r²SCAN's hole added 0.4 to 1.0 eV at a hydroxyl, and took 0.3 to 1.0 eV from a metal with trapped electrons, 0.2 ± 0.1 from a hydride's metal and 0.1 ± 0.2 from an O beside a vacancy. Beside a charged defect that was alone, with no free carriers, the shifts would be roughly 0.2 eV higher for each positive charge and lower for each negative one, which can be 100% of them, and that isn't added. The few drawn atoms leave the zero of the shifts with a hole unsure by about 0.04 eV, or 8% of a shift of 0.5 eV. In five defects' cells, a cutoff of 600 eV or four k-points moved r²SCAN's shifts by at most 0.01 eV, or 2% of their mean size. Between gases, such shifts were within about 5% of those of PySCF with all electrons, though each metal had only two or three gases. No larger cell was tried, and no second code has repeated a film.", "lab_check": "Against hydroxyls' measured O 1s shifts in eight crystalline hydroxides and oxyhydroxides, r²SCAN's were 14% (0.16 eV) off on average, mostly too small, which passes our bar of 25%. LAK's and HSE06's were 12% off. In amorphous InGaZnO₄, ZnGa₂O₄ and ZnAl₂O₄, seven separations of O 1s from a metal's line, less the same in that metal's own oxide, were 92% (0.23 eV) off in r²SCAN, which misses that bar, though the sources themselves scatter by 0.1 to 0.3 eV. The shifts of metal–metal bonds in GaSe and InSe had the right sign and were 33% too small, but are too few for a test. No shift at a vacancy or a hydride was checked.", "series": "XPS shifts: oxygen vacancies in amorphous In–Ga–Zn oxide (In:Ga:Zn = 1:2:1)", "cell": {"name": "cell 6, site 119", "atoms_with_no_defect": "In18 Ga36 Zn18 O99", "side_Å": 13.02, "film's_density_g/cm³": 5.66}, "charge": "+2", "metals_about_the_vacant_site_in_the_perfect_film": "InGaZn2", "atoms_within_4_Å_of_the_defect_or_described_below,_by_their_numbers_in_this_cell,_xyz_in_Å": "the vacant site: 0.00 0.00 0.00; O 129: -0.51 -0.54 -2.40; Ga 25: -1.60 0.81 -1.80; O 142: 1.78 -1.89 0.22; In 3: 0.91 -1.84 -1.65; Zn 57: 1.07 2.37 -0.50; O 118: -2.53 0.86 -0.29; O 87: -0.44 2.28 -1.66; Zn 55: -1.98 -2.05 1.82; O 143: 0.48 3.15 1.15; O 78: -0.34 -3.38 -0.39; O 90: -0.23 -2.46 2.40; Ga 18: 0.82 -3.25 1.09; O 148: 2.88 1.97 -0.66; O 84: 2.13 -0.50 -2.81; O 169: -3.10 -2.04 0.39; Ga 45: 3.43 -1.40 0.96; Ga 53: -3.87 -0.40 0.03", "atoms": [{"line": "O 1s of atom 87", "is": "the most changed O within 4 Å", "neighbours_(and_how_many_O_each_metal_has)": "Ga at 1.86 Å (4 O), Ga at 1.88 Å (4 O), Zn at 1.90 Å (3 O)", "from_the_defect_Å": 2.85, "in_the_perfect_film": "Ga at 1.83 Å (4 O), Ga at 1.86 Å (4 O), Zn at 2.02 Å (4 O)", "moved_from_there_Å": 0.36, "initial-state_shift_in_r²SCAN_eV": 0.81, "of_which_the_change_from_the_perfect_film_eV": 0.81, "shift_with_the_hole_eV": {"r²SCAN": 1.01, "LAK": 1.01, "HSE06": 1.06}}, {"line": "Zn 2p of atom 55", "is": "the most changed metal within 4 Å", "neighbours": "O at 1.82, 1.88 and 1.94 Å; nearest metal Ga at 2.72 Å", "from_the_defect_Å": 3.38, "in_the_perfect_film": "O at 1.98, 1.98, 2.00 and 2.01 Å; nearest metal Ga at 2.79 Å", "moved_from_there_Å": 1.41, "initial-state_shift_in_r²SCAN_eV": 1.24, "of_which_the_change_from_the_perfect_film_eV": 1.21, "shift_with_the_hole_eV": {"r²SCAN": 1.1, "LAK": 1.1, "HSE06": 1.15}}], "other_atoms_within_4_Å": {"columns": "the atom (and its neighbours), its distance from the defect in Å, its initial-state shift in r²SCAN, and the change in that from the perfect film, in eV", "rows": ["O 129 (In2Ga) 2.51 0.44 0.24", "Ga 25 (4 O) 2.54 0.57 0.66", "O 142 (InGa2) 2.61 0.41 0.40", "In 3 (5 O, was 6 O) 2.63 0.39 0.28", "Zn 57 (3 O, was 4 O) 2.65 1.20 1.07", "O 118 (InGa2) 2.69 0.26 0.22", "O 143 (Ga2Zn) 3.39 0.82 0.10", "O 78 (In2Ga2) 3.42 0.15 -0.04", "O 90 (Ga2Zn) 3.45 0.35 0.67", "Ga 18 (4 O) 3.52 0.03 0.21", "O 148 (InGaZn) 3.55 0.53 0.46", "O 84 (In3) 3.56 0.12 0.26", "O 169 (InGaZn) 3.73 0.72 0.63", "Ga 45 (4 O) 3.83 -0.14 0.11", "Ga 53 (4 O) 3.89 0.18 0.26"]}, "initial-state_shifts_in_r²SCAN_of_the_cell's_98_O": {"mean_change_from_the_perfect_film_of_the_10_within_4_Å_eV": 0.38, "greatest_eV": {"here": 1.12, "at_the_same_sites_in_the_perfect_film": 1.08}, "number_over_+0.8_eV": {"here": 4, "at_the_same_sites_in_the_perfect_film": 3}}, "rough_addition_to_the_shifts_beside_the_defect_if_it_were_alone,_with_no_background_or_free_carriers,_as_a_point_charge_in_the_film's_calculated_static_permittivity_eV": 0.42, "mean_seconds_for_one_hole_on_16_vCPUs,_with_the_last_two_starting_from_r²SCAN's_orbitals": {"the start in PBEsol": 387, "r²SCAN": 678, "LAK": 655, "HSE06": 3646}, "run_times": ["r²SCAN ground state, with core levels and field gradients, in VASP, 2 runs (170 to 171 atoms): 719 to 1,251 s each on 16 vCPUs (AMD EPYC).", "single points with a core hole in r²SCAN, then LAK, then HSE06, in VASP, 2 runs (170 atoms): 4,819 to 5,918 s each on 16 vCPUs (AMD EPYC, Intel Xeon).", "LAK ground state, with core levels and field gradients, in VASP (170 atoms): 1,062 s on 16 vCPUs (AMD EPYC).", "HSE06 ground state, with core levels and field gradients, in VASP (170 atoms): 3,676 s on 16 vCPUs (AMD EPYC)."]}